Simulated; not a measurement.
{"formula": "NbAuGaAl", "space_group": "Pmmm", "property": "plasma frequency and Fermi velocity", "method": {"name": "r²SCAN", "program": "The DFT code and BoltzTraP2 26.3.1", "known_error": "In our tests on 28 metals, its plasma frequencies missed the measured ones by 13% in the median and were mostly too high, most of all in the magnets Fe and FeSn, at 1.7 and 2.6 times the measured."}, "notes": ["BoltzTraP2 interpolated the bands from 504 irreducible k-points. The sums over the Fermi surface are at 300 K, without spin–orbit coupling. The plasma frequency is Drude's, unscreened. All electrons are taken to have one mean free path λ, which isn't calculated. Correlations that make electrons heavier are left out."], "structure": {"cell": {"a": 3.775, "b": 4.062, "c": 4.209}, "sites": [["Nb", "1a", 0, 0, 0], ["Au", "1g", 0, 0.5, 0.5], ["Ga", "1f", 0.5, 0.5, 0], ["Al", "1d", 0.5, 0, 0.5]], "relaxed_in": "r²SCAN", "starting_structure": "a calculated one from the Alexandria database"}, "values": {"plasma_frequency_eV": 4.67, "rms_fermi_velocity_1e5_m_per_s": 7.82, "resistivity_times_mean_free_path_1e-16_ohm_m2": 20.1, "lowest_plasma_frequency_eV": 4.49, "highest_plasma_frequency_eV": 4.77, "resistivity_times_mean_free_path_along_best_axis_1e-16_ohm_m2": 19.2, "resistivity_times_mean_free_path_along_worst_axis_1e-16_ohm_m2": 22.1}, "ground_state": {"method": "r²SCAN", "program": "dft", "energy_above_hull_meV_per_atom": 35, "magnetic_order": "none"}, "notes_on_the_results": {"notes": ["The plasma frequency is 4.77 eV along a, 4.73 along b and 4.49 along c, with a root mean square of 4.67. On their own k-mesh, these sums have 0.22 states per eV and atom at the Fermi level.", "The resistivity times λ is 19.2 × 10⁻¹⁶ Ω m² along a, 19.3 along b and 22.1 along c, with a harmonic mean of 20.1."]}, "run_times": {"this_property": ["r²SCAN single point with band energies, 3 runs (4 atoms, 672 k-points): from 12 s (bands at 200 k-points) to 16 s (bands at 320 k-points) on 4 vCPUs (AMD EPYC), summing to 42 s.", "BoltzTraP2, band interpolation and Boltzmann transport, 2 runs (4 atoms, 3 bands): 9 s (200 irreducible k-points) and 10 s (504 irreducible k-points) on 4 vCPUs (AMD EPYC).", "Together these used 4.1 vCPU-minutes."]}}